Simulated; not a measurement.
{"formula": "Ag3SbF8", "space_group": "C222", "property": "orbital make-up of the electronic states", "method": {"name": "r²SCAN+rVV10, with Löwdin's projections of the states", "program": "our DFT code", "known_error": "In our tests on 61 crystals, our DFT code and VASP agreed within 0.05 eV on a centre and 1 point on a share nine times in ten, but another choice of orbitals often changes a share by 10 to 60% of itself, and typically moves a centre by 0.1 eV, or by 0.3 for an early metal's d and 0.7 for a metal's p."}, "notes": ["Our DFT code projects the states on free atoms' orbitals, made orthogonal by Löwdin's method, and our own script averages over energy, so counts and shares are approximate.", "A shell's centre is the mean energy of the middle 80% of its filled states, over all its element's atoms, and its marks are the means around their 10% and 90% points. Its count includes its share of the bonds, so a formally empty shell has one too.", "What a shell has below the lowest energy that is counted, as in the 2s bands of N, O and F, is left out, so its count can be short.", "Energies are from the valence-band top, and states are counted down to −12 eV, or −17 for Sb 5s. A shell may have gaps between its marks, so its centre is a mean and needn't be a level. Weight in a distant band can pull a mark far out, and the centre too.", "The shares of the highest filled and the lowest empty state are means over any states that are degenerate with them. Those within 0.3 eV can differ, since a flatter band nearby can outweigh that state.", "These states are calculated without spin–orbit coupling, which would split Sb 5p.", "The remaining notes are on the crystal's structure and ground state.", "r²SCAN+rVV10 puts Cu's and Ag's filled d levels too high, so such a compound's gap is typically 1 to 2 eV too narrow, and can close."], "caution": "Some of these results are doubtful; see the notes after them.", "values": {"filled_shells": {"Ag 4d": {"electrons_per_atom": 9.9, "centre_eV": -1.49, "lower_mark_eV": -3.5, "upper_mark_eV": -0.5}, "Sb 5s": {"electrons_per_atom": 0.6, "centre_eV": -10.05, "lower_mark_eV": -10.1, "upper_mark_eV": -10.0}, "Sb 5p": {"electrons_per_atom": 0.8, "centre_eV": -6.98, "lower_mark_eV": -7.2, "upper_mark_eV": -5.6}, "F 2p": {"electrons_per_atom": 5.6, "centre_eV": -4.59, "lower_mark_eV": -6.7, "upper_mark_eV": -2.5}}, "shares_within_0.3_eV_of_the_valence_band_top_percent": {"Ag 4d": 67, "F 2p": 29, "the rest": 4}, "shares_within_0.3_eV_of_the_conduction_band_bottom_percent": {"F 2p": 16, "Sb 5s": 11, "Ag 4d": 10, "the rest": 62}, "shares_of_the_highest_filled_state_percent": {"Ag 4d": 66, "F 2p": 33, "the rest": 1}, "shares_of_the_lowest_empty_state_percent": {"F 2p": 15, "Ag 4d": 12, "Sb 5s": 11, "the rest": 62}}, "structure": {"cell": {"a": 5.706, "b": 7.759, "c": 8.963}, "sites": [["Ag", "2a", 0, 0, 0], ["Ag", "4k", 0.25, 0.25, 0.8007], ["Sb", "2d", 0, 0, 0.5], ["F", "4g", 0, 0.2712, 0], ["F", "4h", 0, 0.2425, 0.5], ["F", "8l", 0.2308, -0.0045, 0.6535]], "relaxed_in": "r²SCAN+rVV10", "starting_structure": "a calculated one from the Alexandria database"}, "ground_state": {"method": "r²SCAN+rVV10", "program": "our DFT code", "energy_above_hull_meV_per_atom": 129, "magnetic_order": "none"}, "notes_on_the_results": {"notes": ["The rest of the states lies in shells that aren't named, such as most elements' outer s, or in no orbital, as between the atoms. At the conduction-band bottom it is so large that the named shells are a poor description. Most metals' empty p shells aren't projected on, so their neighbours' counts and shares take in part of that weight.", "The remaining notes are on the crystal's structure and ground state.", "The crystal's relaxation moved far from the starting structure.", "The crystal's strongest bonds, judged by their lengths, formed layers before its relaxation, and now form a three-dimensional network."]}, "run_times": {"this_property": ["Our DFT code, r²SCAN+rVV10 single point with density of states (12 atoms, 108 k-points, 1,008-point k-mesh for the density of states): 26 s on 16 vCPUs (AMD EPYC)."]}}